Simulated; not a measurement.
{"formula": "EuGe2VO7", "space_group": "C2", "property": "relaxed structure and formation energy", "method": {"name": "r²SCAN+U (U = 1 eV on V)", "program": "dft", "known_error": "On oxides and halides with a U in our tests, it missed measured formation enthalpies by 0.03 eV per atom and volumes by 1% on average. Its competing phases and elements may have used any of our builds. Put on one zero, their energies agreed within 0.13 meV per atom in nine of ten, but about one magnetic run in fifty ended in another state."}, "notes": ["A learned potential took the relaxation's first steps, and DFT finished it. No distortion of lower symmetry was looked for, except any that an order of spins or orbitals brings, so the crystal may be unstable against one.", "The hull is built from a list of measured and predicted phases of these elements, in the same method. Most of those were relaxed by a learned potential and then loosely by DFT, which in a few left the potential's cell as it was.", "The energies of the metals with a U, and of O₂, F₂ and Cl₂, each have a shift that is fitted to measured formation enthalpies.", "A label such as O1 counts that element's sites, in the structure's order.", "Our list of phases has no other structure of this formula, so none was compared.", "r²SCAN can make the volume of a compound of divalent Eu 5% too small. It also binds trivalent Eu too weakly, by about 0.6 eV for each Eu atom beyond its usual error, in our test against measurement.", "r²SCAN+U can choose the wrong magnetic order, or give one to a crystal that really has none."], "caution": "Some of these results are doubtful; see the notes after them.", "values": {"formation_energy_eV_per_atom": -2.386, "energy_above_hull_meV_per_atom": 64, "band_gap_eV": 0.0, "states_at_fermi_level_per_eV_per_atom": 0.29, "unenhanced_sommerfeld_coefficient_mJ_per_K2_per_mol_of_atoms": 0.68, "density_g_per_cm3": 5.5, "volume_Å3_per_atom": 12.64, "magnetic_order": "ferromagnetic", "kind_of_order_is_decided_in_this_method": false, "net_moment_μB_per_formula_unit": 8.0, "dimensions_of_bonding": 3, "is_polar": true, "nearest_neighbours_Å": {"Ge–O": 1.73, "V–O": 1.91, "Eu–O": 2.31}, "neighbours": {"Eu": "8 O (4 at 2.31, 2 at 2.59 and 2 at 2.89 Å)", "Ge": "4 O at 1.73 to 1.79 Å [GeO₄ tetrahedron, angles 96 to 117°]", "V": "6 O (2 at 1.91, 2 at 2.04 and 2 at 2.08 Å) [VO₆ octahedron, angles 81 to 105°]", "O1": "2 Ge at 1.79 Å (132° apart) and 2 Eu at 2.89 Å", "O2 and O4": "1 Ge at 1.73 to 1.76 Å, 1 V at 1.91 to 2.08 Å and 1 Eu at 2.31 Å", "O3": "1 Ge at 1.74 Å, 1 V at 2.04 Å (Ge–O–V 149°) and 1 Eu at 2.59 Å"}, "shortest_distances_of_other_pairs_Å": {"Ge–Ge": 3.28, "Eu–Ge": 3.32, "Ge–V": 3.35, "Eu–V": 3.46}, "lowest_mixture_of_other_formulas": [{"formula": "EuGeVO5", "space_group": "P-1", "share_of_atoms": 0.727, "formation_energy_eV_per_atom": -2.651, "structure_is_by_analogy": true}, {"formula": "GeO2", "space_group": "P4_2/mnm", "share_of_atoms": 0.273, "formation_energy_eV_per_atom": -1.917, "structure_is_from": "the Materials Project"}], "energy_above_that_mixture_meV_per_atom": 64}, "structure": {"cell": {"a": 6.864, "b": 8.564, "c": 4.79, "beta": 99.1}, "sites": [["Eu", "2a", 0, 0, 0], ["Ge", "4c", 0.2254, 0.2732, 0.4265], ["V", "2a", 0, 0.5965, 0], ["O", "2b", 0, 0.1883, 0.5], ["O", "4c", 0.1135, 0.7811, 0.257], ["O", "4c", 0.1898, 0.4441, 0.2295], ["O", "4c", 0.2129, 0.6205, 0.7893]], "relaxed_in": "r²SCAN+U (U = 1 eV on V)", "before_relaxation": {"source": "a calculated one from the Alexandria database", "space_group": "C2", "cell": {"a": 6.956, "b": 8.701, "c": 4.823, "beta": 99.15}, "sites": [["Eu", "2a", 0, 0, 0], ["Ge", "4c", 0.2247, 0.2744, 0.4248], ["V", "2a", 0, 0.6004, 0], ["O", "2b", 0, 0.1895, 0.5], ["O", "4c", 0.1135, 0.781, 0.2572], ["O", "4c", 0.1897, 0.4451, 0.2297], ["O", "4c", 0.2112, 0.619, 0.7865]]}}, "notes_on_the_results": {"notes": ["The states at the Fermi level are averaged over about 0.1 eV. Its bands overlap so little that this average may be what gives it most of them, so they and the Sommerfeld coefficient are only rough.", "Through its 8 O, Eu shares edges with 2 Ge and 3 V, and corners with 2 Eu and 6 Ge. Through its 4 O, Ge shares an edge with 1 Eu, and corners with 3 Eu, 1 Ge (Ge–O–Ge 132°) and 3 V. Through its 6 O, V shares edges with 3 Eu, and corners with 6 Ge.", "The formation energy is relative to distorted bcc Eu (antiferromagnetic in r²SCAN), diamond Ge, V's fitted energy and O₂'s fitted energy.", "The relaxed crystal is itself among the listed phases, one from Alexandria.", "Its Eu has a moment of about 6 μB, which marks it as trivalent, or nearly so. The real trivalent ion has no moment in its ground state, since its orbital moment, which is left out here, cancels its spin. r²SCAN+U also puts its one empty majority-spin 4f level at or just above the Fermi level, which closes any real gap or makes it far too narrow.", "The magnetic order is undecided, since the lowest states are too close to rank with confidence.", "Occupations of the d shells' natural orbitals, out of 1 for each spin, with U = 1 eV on V: V, majority 0.98, 0.74, 0.28, 0.22, 0.17 and minority 0.24, 0.20, 0.12, 0.10, 0.07.", "The electrons with a U may settle in several states, and this is the lowest that a search found in this cell.", "Any gap is under 0.05 eV, as the valence and conduction bands touch or nearly do. r²SCAN puts europium's filled 4f states too high, which often closes a gap, and then makes its magnetic order unreliable. In that functional the crystal's electrons nearly fill whole bands, so the real one may well be a semiconductor."]}, "run_times": {"relaxation_and_ground_state": ["The learned potential PET-OMat, first guess at the structure, which DFT may not use (11 atoms): 8 s on 4 vCPUs (Intel Xeon).", "r²SCAN+U single point, 10 runs (11 atoms, spin-polarised): from 9 s (36 k-points, light settings) to 33 s (150 k-points, light settings) on 4 vCPUs (Intel Xeon), summing to 3.5 min.", "r²SCAN+U single point, 16 runs (spin-polarised): from 12 s (22 atoms, 72 k-points, light settings) to 4.0 min (44 atoms, 192 k-points) on 16 vCPUs, summing to 14 min.", "r²SCAN+U search for the lowest filling of the orbitals, 2 runs (11 atoms, 3×3×3 k-mesh, spin-polarised, light settings): 48 to 88 s each on 4 vCPUs.", "r²SCAN+U relaxation, 3 runs (spin-polarised): from 55 s (11 atoms, 288 k-points, 7 steps) to 5.1 min (44 atoms, 72 k-points, 14 steps) on 16 vCPUs (Intel Xeon), summing to 7.7 min.", "r²SCAN+U single point with band energies, 3 runs (11 atoms, 768 k-points, spin-polarised): from 42 s (bands at 22 k-points) to 92 s (bands at 440 k-points) on 16 vCPUs (Intel Xeon), summing to 3.5 min.", "Together these used 7.2 vCPU-hours."]}}